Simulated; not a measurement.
{"formula": "ScRhPd2", "space_group": "P4/mmm", "property": "optical response and colour of a metal", "method": {"name": "r²SCAN", "program": "dft", "known_error": "In our tests on 21 metals, its reflectance near 633 nm missed the measured one by 4 percentage points in the median, but by 19 to 28 in copper, TiN and AuAl₂, and in an earlier test by 38 in VN."}, "notes": ["The spectrum is that of independent particles, without local fields or spin–orbit coupling. The free electrons' damping isn't calculated, but taken as 0.1 eV. The transitions between bands are smeared by 0.1 eV, and their lifetimes, which would smooth peaks and dips, are left out.", "A reflectance is a flat surface's at normal incidence, and the colour is that of its mirror reflection in daylight. They and ε are means over polarisations. The film is free-standing and has that mean ε, and the sunlight is AM1.5G. The sphere is far smaller than the wavelength, and a value for a range is a mean over photon energy. The dip is the lowest clear local minimum from 390 to 750 nm, and its place is only rough.", "The lowest plasmon is taken as the first energy at which ε₁ rises through zero with an ε₂ under 2, or under 5 if that zero is sharp. The strongest peak of energy loss can lie far higher. Over 8 eV ε₁ often grazes zero, so the plasmon can be many eV wide, and another zero could have counted. Its energy hasn't been tested against measurement."], "structure": {"cell": {"a": 3.934, "c": 3.973}, "sites": [["Sc", "1a", 0, 0, 0], ["Rh", "1c", 0.5, 0.5, 0], ["Pd", "2e", 0, 0.5, 0.5]], "relaxed_in": "r²SCAN", "starting_structure": "a calculated one from the Alexandria database"}, "values": {"unscreened_plasma_energy_of_free_electrons_eV": 5.09, "least_unscreened_plasma_energy_over_polarisations_eV": 4.88, "polarisation_of_plasmon_and_onset": "along c", "lowest_plasmon_eV": 9.1, "interband_onset_eV": null, "reflectance_percent": {"450 nm": 62, "550 nm": 49, "633 nm": 48, "650 nm": 49}, "permittivity_at_633_nm": {"ε1": 4.0, "ε2": 15}, "dip_in_reflectance": {"wavelength_nm": 600, "reflectance_percent": 46}, "interband_ε2": {"0.5 eV": 41, "0.75 eV": 42, "1 eV": 33, "1.25 eV": 28, "1.5 eV": 22, "2 eV": 15, "3 eV": 17, "5 eV": 8.3}, "colour_CIELAB": {"L*": 76, "a*": 0, "b*": -11, "C*": 11}, "sunlight_absorbed_by_an_opaque_piece_percent": 40, "daylight_through_a_10_nm_film_percent": 22, "width_of_hyperbolic_range_eV": 0.0, "absorption_of_a_small_sphere_in_water_um2_per_um3": {"400 to 700 nm": 11, "700 to 1350 nm": 5.8}, "mean_interband_ε2_from_800_to_2500_nm": 33}, "ground_state": {"method": "r²SCAN", "program": "dft", "energy_above_hull_meV_per_atom": 66, "magnetic_order": "none"}, "notes_on_the_results": {"notes": ["The free electrons' plasma energy is 5.09 eV (4.9 across c and 5.5 along c). The plasmon is given for light polarised along c, where the crystal conducts best. That polarisation's ε₁ first rises through zero at 2.05 eV, but with an ε₂ of 13 that is too damped to count as a plasmon. The lowest zero that is sharp, or has little loss, is the plasmon at 9.10 eV.", "Up to 8 eV, the mean ε₂ of the transitions between bands has a local peak of 30 at 2.6 eV. For light polarised along c, the ε₂ of the transitions between bands is already over 1 at 0.3 eV, the lowest energy that is looked at, so no onset is given. A clear window, in which it stays under 1 just above the plasmon, is looked for only where the plasmon lies under 5 eV.", "At 633 nm, by axis, ε is 7.7 + 16i across c and −3.4 + 14i along c. Depending on the polarisation, it reflects 45% across c and 53% along c, a contrast of 9 points by the unrounded values.", "Between 0.5 and 5 eV, a small sphere of it in water absorbs with its most prominent peak at 2.00 eV, where its cross-section for each volume is 11 μm² per μm³ and ε is −2.0 + 14i for the polarisation that absorbs most. By 5 eV that cross-section has risen further, to 62. The sphere's plasmon needs ε₁ near −3.5 and a small ε₂.", "From 1.70 eV to 2.05 eV, ε₁ is negative for one polarisation and positive for another, and that is the widest of several such stretches. But to count as hyperbolic it has to be larger in size than ε₂ in both, and no such range is 0.05 eV wide. Within that stretch it comes nearest at 1.88 eV, where ε is 6.0 + 15i across c and −6.0 + 16i along c."]}, "run_times": {"this_property": ["r²SCAN single point with independent-particle optics (4 atoms, 896 k-points, 448-point k-mesh for the optics, 73 bands, k·p interpolation between the k-points): 37 s on 4 vCPUs (AMD EPYC)."]}}